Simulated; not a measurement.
{"formula": "Cs2LiAl3F12", "space_group": "R-3m", "property": "band gap under pressure", "method": {"name": "r²SCAN, from cells of slightly less and more volume with the shape and atoms relaxed, at 0 K", "program": "dft", "known_error": "In our tests of r²SCAN on nine mostly stiff crystals without moments, the gap's dE/d ln V was on average 1.0 eV from the measured one and its dE/dP 7 meV per GPa, though a soft crystal's error per GPa can be many times that."}, "notes": ["The remaining notes are on the crystal's structure and ground state.", "The gap of a halide in r²SCAN is typically 25 to 35% too narrow, by our tests."], "values": {"gap_slope_with_pressure_meV_per_GPa": 90.1, "gap_slope_with_log_volume_eV": -5.07, "least_direct_gap_slope_with_log_volume_eV": -5.25, "hydrostatic_bulk_modulus_GPa": 56.2}, "structure": {"cell": {"a": 6.974, "c": 17.488}, "sites": [["Cs", "6c", 0, 0, 0.373], ["Li", "3a", 0, 0, 0], ["Al", "9d", 0.5, 0, 0.5], ["F", "18h", 0.1255, 0.8745, 0.1821], ["F", "18h", 0.1385, 0.8615, 0.9317]], "relaxed_in": "r²SCAN", "starting_structure": "a measured one from the Crystallography Open Database"}, "ground_state": {"method": "r²SCAN", "program": "dft", "energy_above_hull_meV_per_atom": 0, "band_gap_eV": 8.32, "magnetic_order": "none"}, "notes_on_the_results": {"notes": ["With 2% less and more volume (steps of 0.02 in ln V), and the shape and atoms relaxed, the pressure changes by +1.18 and −1.07 GPa, which is a bulk modulus of 56.2 GPa. Each 1% of volume changes a by 0.24% and c by 0.52%.", "The r²SCAN gap changes by +101 meV when squeezed and by −102 meV when stretched, so dE/d ln V is −5.07 eV and dE/dP is 90.1 meV per GPa.", "The least direct gap changes by +106 meV when squeezed and by −104 meV when stretched, so its dE/d ln V is −5.25 eV and its dE/dP is 93.3 meV per GPa."]}, "run_times": {"this_property": ["r²SCAN relaxation in a fixed cell, 5 runs (18 atoms, 196 k-points): from 10 s (2 steps) to 15 s (4 steps) on 16 vCPUs (AMD EPYC), summing to 61 s.", "r²SCAN single point with band energies, 3 runs (18 atoms, 50 k-points): from 10 s (bands at 15 k-points) to 12 s (bands at 28 k-points) on 4 vCPUs (AMD EPYC), summing to 33 s.", "Together these used 18 vCPU-minutes."]}}